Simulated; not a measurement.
{"formula": "Hg3ZrS2Cl6", "space_group": "P2_1/c", "property": "infrared spectrum", "method": {"name": "r²SCAN+rVV10, from the harmonic vibrations at Γ and the Born charges, with the response to a field in r²SCAN", "program": "dft", "known_error": "In our tests of r²SCAN on 200 measured infrared and Raman lines of 41 crystals, half of the frequencies were within 1.6% and nine in ten within 7%, soft ones worst, but no intensity was compared with a measurement."}, "notes": ["By symmetry, the optical modes are 15Ag + 15Bg, seen in Raman spectra alone; and 20Au + 19Bu, seen in infrared spectra alone.", "Only a few kinds of bond are examined in naming a mode's motion, so it may also stretch others.", "The lines are at their harmonic, transverse frequencies. Stability away from Γ wasn't calculated. Intensities are areas, averaged over directions and for a mole of the formula as it's written. A relative one has the largest as 100, and is null where symmetry forbids the line. Brackets give the direction of the field that is absorbed. Only the main shares of the kinetic energy are given.", "The values leave out spin–orbit coupling.", "The remaining notes are on the crystal's structure and ground state.", "The gap of a halide in r²SCAN+rVV10 is typically 25 to 35% too narrow, by our tests."], "caution": "Some of these results are doubtful; see the notes after them.", "values": {"infrared_active_lines": 39, "strongest_line_cm-1": 277, "its_intensity_km_per_mol": 512, "total_intensity_km_per_mol": 3022, "highest_polar_longitudinal_frequency_cm-1": 357, "lines": [{"frequency_cm-1": 28, "symmetry": "Ag", "relative_intensity": null, "raman_active": true, "kinetic_energy": "Hg 94%"}, {"frequency_cm-1": 29, "symmetry": "Au (∥ b)", "relative_intensity": 0, "raman_active": false, "kinetic_energy": "Hg 84%"}, {"frequency_cm-1": 31, "symmetry": "Bg", "relative_intensity": null, "raman_active": true, "kinetic_energy": "Hg 90%"}, {"frequency_cm-1": 33, "symmetry": "Au (∥ b)", "relative_intensity": 0, "raman_active": false, "kinetic_energy": "Hg 93%"}, {"frequency_cm-1": 36, "symmetry": "Au (∥ b)", "relative_intensity": 0, "raman_active": false, "kinetic_energy": "Hg 94%"}, {"frequency_cm-1": 37, "symmetry": "Bu (⊥ b)", "relative_intensity": 0, "raman_active": false, "kinetic_energy": "Hg 83%"}, {"frequency_cm-1": 38, "symmetry": "Ag", "relative_intensity": null, "raman_active": true, "kinetic_energy": "Hg 93%"}, {"frequency_cm-1": 41, "symmetry": "Bu (⊥ b)", "relative_intensity": 0, "raman_active": false, "kinetic_energy": "Hg 49%, Cl 34%, Zr 17%"}, {"frequency_cm-1": 46, "symmetry": "Au (∥ b)", "relative_intensity": 3, "raman_active": false, "kinetic_energy": "Cl 74%, Zr 18%"}, {"frequency_cm-1": 48, "symmetry": "Bu (⊥ b)", "relative_intensity": 14, "raman_active": false, "kinetic_energy": "Cl 56%, Hg 31%"}, {"frequency_cm-1": 57, "symmetry": "Bu (⊥ b)", "relative_intensity": 14, "raman_active": false, "kinetic_energy": "Cl 55%, Hg 27%, Zr 18%"}, {"frequency_cm-1": 58, "symmetry": "Bg", "relative_intensity": null, "raman_active": true, "kinetic_energy": "Hg 77%, Cl 20%"}, {"frequency_cm-1": 61, "symmetry": "Bu (⊥ b)", "relative_intensity": 6, "raman_active": false, "kinetic_energy": "Hg 53%, Cl 37%"}, {"frequency_cm-1": 62, "symmetry": "Au (∥ b)", "relative_intensity": 6, "raman_active": false, "kinetic_energy": "Cl 46%, Hg 29%, Zr 22%"}, {"frequency_cm-1": 63, "symmetry": "Ag", "relative_intensity": null, "raman_active": true, "kinetic_energy": "Hg 79%"}, {"frequency_cm-1": 65, "symmetry": "Au (∥ b)", "relative_intensity": 4, "raman_active": false, "kinetic_energy": "Hg 55%, Cl 25%"}, {"frequency_cm-1": 69, "symmetry": "Bg", "relative_intensity": null, "raman_active": true, "kinetic_energy": "Cl 98%"}, {"frequency_cm-1": 69, "symmetry": "Ag", "relative_intensity": null, "raman_active": true, "kinetic_energy": "Cl 87%"}, {"frequency_cm-1": 72, "symmetry": "Au (∥ b)", "relative_intensity": 0, "raman_active": false, "kinetic_energy": "Cl 47%, Hg 31%, Zr 17%"}, {"frequency_cm-1": 78, "symmetry": "Au (∥ b)", "relative_intensity": 4, "raman_active": false, "kinetic_energy": "Hg 81%"}, {"frequency_cm-1": 78, "symmetry": "Bu (⊥ b)", "relative_intensity": 3, "raman_active": false, "kinetic_energy": "Hg 88%"}, {"frequency_cm-1": 83, "symmetry": "Ag", "relative_intensity": null, "raman_active": true, "kinetic_energy": "Cl 96%"}, {"frequency_cm-1": 86, "symmetry": "Bg", "relative_intensity": null, "raman_active": true, "kinetic_energy": "Cl 77%, Hg 21%"}, {"frequency_cm-1": 89, "symmetry": "Au (∥ b)", "relative_intensity": 1, "raman_active": false, "kinetic_energy": "Cl 87%"}, {"frequency_cm-1": 90, "symmetry": "Ag", "relative_intensity": null, "raman_active": true, "kinetic_energy": "Cl 98%"}, {"frequency_cm-1": 92, "symmetry": "Bu (⊥ b)", "relative_intensity": 3, "raman_active": false, "kinetic_energy": "Cl 89%"}, {"frequency_cm-1": 93, "symmetry": "Bg", "relative_intensity": null, "raman_active": true, "kinetic_energy": "Cl 82%, Hg 18%"}, {"frequency_cm-1": 97, "symmetry": "Bu (⊥ b)", "relative_intensity": 17, "raman_active": false, "kinetic_energy": "Cl 77%, Hg 21%"}, {"frequency_cm-1": 100, "symmetry": "Bg", "relative_intensity": null, "raman_active": true, "kinetic_energy": "Hg 70%, Cl 20%"}, {"frequency_cm-1": 100, "symmetry": "Au (∥ b)", "relative_intensity": 0, "raman_active": false, "kinetic_energy": "Cl 89%"}, {"frequency_cm-1": 110, "symmetry": "Bu (⊥ b)", "relative_intensity": 0, "raman_active": false, "kinetic_energy": "Hg 65%, Cl 20%"}, {"frequency_cm-1": 126, "symmetry": "Bu (⊥ b)", "relative_intensity": 6, "raman_active": false, "kinetic_energy": "Cl 93%"}, {"frequency_cm-1": 128, "symmetry": "Au (∥ b)", "relative_intensity": 3, "raman_active": false, "kinetic_energy": "Cl 92%"}, {"frequency_cm-1": 134, "symmetry": "Au (∥ b)", "relative_intensity": 12, "raman_active": false, "kinetic_energy": "Cl 71%, Zr 28%"}, {"frequency_cm-1": 137, "symmetry": "Bu (⊥ b)", "relative_intensity": 0, "raman_active": false, "kinetic_energy": "Cl 66%, Zr 32%"}, {"frequency_cm-1": 149, "symmetry": "Ag", "relative_intensity": null, "raman_active": true, "kinetic_energy": "Cl 99%"}, {"frequency_cm-1": 150, "symmetry": "Au (∥ b)", "relative_intensity": 0, "raman_active": false, "kinetic_energy": "Cl 58%, Zr 38%"}, {"frequency_cm-1": 151, "symmetry": "Bu (⊥ b)", "relative_intensity": 18, "raman_active": false, "kinetic_energy": "Cl 56%, Zr 38%"}, {"frequency_cm-1": 151, "symmetry": "Bg", "relative_intensity": null, "raman_active": true, "kinetic_energy": "Cl 99%"}, {"frequency_cm-1": 158, "symmetry": "Bg", "relative_intensity": null, "raman_active": true, "kinetic_energy": "Cl 99%"}, {"frequency_cm-1": 158, "symmetry": "Ag", "relative_intensity": null, "raman_active": true, "kinetic_energy": "Cl 99%"}, {"frequency_cm-1": 159, "symmetry": "Bu (⊥ b)", "relative_intensity": 17, "raman_active": false, "kinetic_energy": "Cl 72%, Zr 25%"}, {"frequency_cm-1": 162, "symmetry": "Bg", "relative_intensity": null, "raman_active": true, "kinetic_energy": "Cl 99%"}, {"frequency_cm-1": 162, "symmetry": "Ag", "relative_intensity": null, "raman_active": true, "kinetic_energy": "Cl 99%"}, {"frequency_cm-1": 163, "symmetry": "Au (∥ b)", "relative_intensity": 4, "raman_active": false, "kinetic_energy": "Cl 80%, Zr 18%"}, {"frequency_cm-1": 237, "symmetry": "Ag", "relative_intensity": null, "raman_active": true, "kinetic_energy": "S 88%"}, {"frequency_cm-1": 247, "symmetry": "Bg", "relative_intensity": null, "raman_active": true, "kinetic_energy": "Cl 88%", "motion": "stretches Zr–Cl"}, {"frequency_cm-1": 248, "symmetry": "Ag", "relative_intensity": null, "raman_active": true, "kinetic_energy": "Cl 89%", "motion": "stretches Zr–Cl"}, {"frequency_cm-1": 256, "symmetry": "Ag", "relative_intensity": null, "raman_active": true, "kinetic_energy": "Cl 98%", "motion": "stretches Zr–Cl"}, {"frequency_cm-1": 256, "symmetry": "Au (∥ b)", "relative_intensity": 11, "raman_active": false, "kinetic_energy": "S 81%"}, {"frequency_cm-1": 257, "symmetry": "Bg", "relative_intensity": null, "raman_active": true, "kinetic_energy": "Cl 86%", "motion": "stretches Zr–Cl"}, {"frequency_cm-1": 269, "symmetry": "Bu (⊥ b)", "relative_intensity": 81, "raman_active": false, "kinetic_energy": "Cl 59%, Zr 34%", "motion": "stretches Zr–Cl"}, {"frequency_cm-1": 274, "symmetry": "Au (∥ b)", "relative_intensity": 58, "raman_active": false, "kinetic_energy": "Cl 63%, Zr 34%", "motion": "stretches Zr–Cl"}, {"frequency_cm-1": 277, "symmetry": "Bu (⊥ b)", "relative_intensity": 100, "raman_active": false, "kinetic_energy": "Cl 55%, Zr 34%", "motion": "stretches Zr–Cl"}, {"frequency_cm-1": 278, "symmetry": "Au (∥ b)", "relative_intensity": 66, "raman_active": false, "kinetic_energy": "Cl 53%, Zr 35%", "motion": "stretches Zr–Cl"}, {"frequency_cm-1": 280, "symmetry": "Bg", "relative_intensity": null, "raman_active": true, "kinetic_energy": "S 70%, Cl 25%"}, {"frequency_cm-1": 281, "symmetry": "Bu (⊥ b)", "relative_intensity": 76, "raman_active": false, "kinetic_energy": "Cl 47%, Zr 30%, S 17%", "motion": "stretches Zr–Cl"}, {"frequency_cm-1": 304, "symmetry": "Ag", "relative_intensity": null, "raman_active": true, "kinetic_energy": "S 95%", "motion": "stretches Hg–S"}, {"frequency_cm-1": 307, "symmetry": "Bg", "relative_intensity": null, "raman_active": true, "kinetic_energy": "S 96%", "motion": "stretches Hg–S"}, {"frequency_cm-1": 309, "symmetry": "Bu (⊥ b)", "relative_intensity": 18, "raman_active": false, "kinetic_energy": "S 58%, Cl 20%", "motion": "stretches Hg–S and Zr–Cl"}, {"frequency_cm-1": 310, "symmetry": "Au (∥ b)", "relative_intensity": 6, "raman_active": false, "kinetic_energy": "Cl 42%, Zr 28%, S 26%", "motion": "stretches Zr–Cl"}, {"frequency_cm-1": 318, "symmetry": "Bu (⊥ b)", "relative_intensity": 6, "raman_active": false, "kinetic_energy": "S 89%", "motion": "stretches Hg–S"}, {"frequency_cm-1": 322, "symmetry": "Bg", "relative_intensity": null, "raman_active": true, "kinetic_energy": "Cl 81%, S 15%", "motion": "stretches Zr–Cl"}, {"frequency_cm-1": 328, "symmetry": "Ag", "relative_intensity": null, "raman_active": true, "kinetic_energy": "Cl 98%", "motion": "stretches Zr–Cl"}, {"frequency_cm-1": 337, "symmetry": "Au (∥ b)", "relative_intensity": 0, "raman_active": false, "kinetic_energy": "S 60%, Cl 18%", "motion": "stretches Hg–S"}, {"frequency_cm-1": 340, "symmetry": "Ag", "relative_intensity": null, "raman_active": true, "kinetic_energy": "S 82%, Hg 17%", "motion": "stretches Hg–S"}, {"frequency_cm-1": 342, "symmetry": "Bg", "relative_intensity": null, "raman_active": true, "kinetic_energy": "S 73%, Cl 17%", "motion": "stretches Hg–S"}, {"frequency_cm-1": 348, "symmetry": "Au (∥ b)", "relative_intensity": 17, "raman_active": false, "kinetic_energy": "S 83%, Hg 15%", "motion": "stretches Hg–S"}, {"frequency_cm-1": 350, "symmetry": "Bu (⊥ b)", "relative_intensity": 12, "raman_active": false, "kinetic_energy": "S 84%", "motion": "stretches Hg–S"}]}, "structure": {"cell": {"a": 6.546, "b": 7.337, "c": 12.95, "beta": 92.29}, "sites": [["Hg", "2a", 0, 0, 0], ["Hg", "4e", 0.0081, 0.1971, 0.2631], ["Zr", "2d", 0.5, 0, 0.5], ["S", "4e", 0.1633, 0.5435, 0.6688], ["Cl", "4e", 0.1738, 0.6432, 0.9397], ["Cl", "4e", 0.3544, 0.0548, 0.6702], ["Cl", "4e", 0.3697, 0.2049, 0.9342]], "relaxed_in": "r²SCAN+rVV10", "starting_structure": "a measured one from the Crystallography Open Database"}, "ground_state": {"method": "r²SCAN+rVV10", "program": "dft", "energy_above_hull_meV_per_atom": 0, "magnetic_order": "none"}, "notes_on_the_results": {"notes": ["The second strongest line, at 269 cm⁻¹, is 81% as strong as the strongest, so a small error could make them change places.", "The Born charges, as means over directions and each element's atoms, are 1.98 for Hg, 5.42 for Zr, −1.04 for S and −1.55 for Cl. A line's dipole needn't follow from the mean Born charges, since their principal values run from 1.50 to 2.59 for Hg, from −1.44 to −0.34 for S and from −2.96 to −0.61 for Cl."]}, "run_times": {"this_property": ["r²SCAN+rVV10 finite-difference Γ-point phonons with their ground state (24 atoms, 18 k-points): 3.8 min on 16 vCPUs (Intel Xeon 6975P-C).", "r²SCAN DFPT permittivity and Born charges with their ground state (24 atoms, 18 k-points, further k-points of its own for the field's response): 87 s on 4 vCPUs (Intel Xeon 6975P-C).", "Together these used 67 vCPU-minutes."]}}